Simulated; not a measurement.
{"series": "The ions of TiFₙ(OH), in the gas", "what_changes": "the number of F ligands, n", "about": "These values are gathered from the members' own records, and the series may have further members that aren't given here. A pair of members is compared in the methods that have both. The methods disagree on it if two put it in opposite orders, each by more than any stated margin, and it's otherwise too close to tell if one is within that margin. Signs are counted likewise. A percentage is null where the mean size is within the margin. Agreement between methods doesn't show that they're right.", "quantities": [{"quantity": "the vertical ionisation energy, in eV", "methods_and_checks": ["Single points in PySCF, in a triple-zeta basis with diffuse functions (quadruple zeta for CCSD(T)), on ωB97X-D3(BJ) structures, with a shared spin–orbit shift and, unless the value is vertical, zero-point energy. A member may never have been made. The check that follows covers only the members that are marked as within it. On 24 measured vertical ionisation energies of transition metals' compounds (d⁰ and d¹⁰ halides and oxides, metallocenes and two carbonyls), ωB97M-V is off by a mean of 0.22 eV (2.3%), which passes the limit of 5% that was set beforehand, as do its trends."], "members": [{"member": "Ti(OH)", "note": "The doublet of Ti(OH) lies too close to its quartet to be sure of its spin.", "ωB97M-V": 6.43, "PBE0-D3(BJ)": 6.6, "r²SCAN-D4": 6.63, "B2GP-PLYP-D3(BJ)": 6.49, "CCSD(T)": 6.55}, {"member": "TiF(OH)", "ωB97M-V": 7.44, "PBE0-D3(BJ)": 7.51, "r²SCAN-D4": 7.48, "B2GP-PLYP-D3(BJ)": 7.47, "CCSD(T)": 7.49}, {"member": "TiF2(OH)", "note": "CCSD(T) is unsure, since its triples move it by 0.63 eV for this value.", "ωB97M-V": 9.09, "PBE0-D3(BJ)": 9.01, "r²SCAN-D4": 8.66, "B2GP-PLYP-D3(BJ)": 8.89, "CCSD(T)": 8.96}, {"member": "TiF3(OH)", "ωB97M-V": 13.12, "PBE0-D3(BJ)": 12.95, "r²SCAN-D4": 12.72, "B2GP-PLYP-D3(BJ)": 13.13, "CCSD(T)": 13.19}], "agreement": {"margin": 0.05, "all methods": {"on_each_member's_sign": {"agree": 4, "disagree": 0}, "on_each_pair's_order": {"agree": 6, "disagree": 0}}, "PBE0-D3(BJ) against ωB97M-V": {"on_each_member's_sign": {"agree": 4, "disagree": 0}, "on_each_pair's_order": {"agree": 6, "disagree": 0}, "mean_difference": -0.0025, "mean_absolute_difference_as_percent_of_the_mean_size": 1.4, "mean_absolute_difference_in_changes_between_members_as_percent_of_their_mean_size": 5.4}, "r²SCAN-D4 against ωB97M-V": {"on_each_member's_sign": {"agree": 4, "disagree": 0}, "on_each_pair's_order": {"agree": 6, "disagree": 0}, "mean_difference": -0.147, "mean_absolute_difference_as_percent_of_the_mean_size": 3.0, "mean_absolute_difference_in_changes_between_members_as_percent_of_their_mean_size": 10.7}, "B2GP-PLYP-D3(BJ) against ωB97M-V": {"on_each_member's_sign": {"agree": 4, "disagree": 0}, "on_each_pair's_order": {"agree": 6, "disagree": 0}, "mean_difference": -0.025, "mean_absolute_difference_as_percent_of_the_mean_size": 0.8, "mean_absolute_difference_in_changes_between_members_as_percent_of_their_mean_size": 3.7}, "CCSD(T) against ωB97M-V": {"on_each_member's_sign": {"agree": 4, "disagree": 0}, "on_each_pair's_order": {"agree": 6, "disagree": 0}, "mean_difference": 0.0275, "mean_absolute_difference_as_percent_of_the_mean_size": 1.0, "mean_absolute_difference_in_changes_between_members_as_percent_of_their_mean_size": 3.5}}}, {"quantity": "the adiabatic ionisation energy, in eV", "methods_and_checks": ["Single points in PySCF, in a triple-zeta basis with diffuse functions (quadruple zeta for CCSD(T)), on ωB97X-D3(BJ) structures, with a shared spin–orbit shift and, unless the value is vertical, zero-point energy. A member may never have been made. Each ion has the lowest form that any start reached. Other isomers weren't searched for, and may lie lower. The check that follows covers only the members that are marked as within it. On 23 measured adiabatic ionisation energies of transition metals' compounds (small oxides, carbonyls, Cp compounds and three monofluorides), ωB97M-V is off by a mean of 0.22 eV (2.9%), which passes the limit of 5% that was set beforehand, as do its trends."], "members": [{"member": "Ti(OH)", "note": "The doublet of Ti(OH) lies too close to its quartet to be sure of its spin. In PBE0-D3(BJ) and r²SCAN-D4, Ti(OH)⁺ slid away from the electronic state that it started in.", "ωB97M-V": 6.35, "PBE0-D3(BJ)": 6.44, "r²SCAN-D4": 6.43, "B2GP-PLYP-D3(BJ)": 6.43, "CCSD(T)": 6.48}, {"member": "TiF(OH)", "ωB97M-V": 7.25, "PBE0-D3(BJ)": 7.3, "r²SCAN-D4": 7.3, "B2GP-PLYP-D3(BJ)": 7.3, "CCSD(T)": 7.31}, {"member": "TiF2(OH)", "ωB97M-V": 8.72, "PBE0-D3(BJ)": 8.61, "r²SCAN-D4": 8.32, "B2GP-PLYP-D3(BJ)": 8.58, "CCSD(T)": 8.64}, {"member": "TiF3(OH)", "ωB97M-V": 12.06, "PBE0-D3(BJ)": 11.98, "r²SCAN-D4": 11.94, "B2GP-PLYP-D3(BJ)": 12.09, "CCSD(T)": 12.16}], "agreement": {"margin": 0.05, "all methods": {"on_each_member's_sign": {"agree": 4, "disagree": 0}, "on_each_pair's_order": {"agree": 6, "disagree": 0}}, "PBE0-D3(BJ) against ωB97M-V": {"on_each_member's_sign": {"agree": 4, "disagree": 0}, "on_each_pair's_order": {"agree": 6, "disagree": 0}, "mean_difference": -0.0125, "mean_absolute_difference_as_percent_of_the_mean_size": 1.0, "mean_absolute_difference_in_changes_between_members_as_percent_of_their_mean_size": 3.9}, "r²SCAN-D4 against ωB97M-V": {"on_each_member's_sign": {"agree": 4, "disagree": 0}, "on_each_pair's_order": {"agree": 6, "disagree": 0}, "mean_difference": -0.0975, "mean_absolute_difference_as_percent_of_the_mean_size": 1.9, "mean_absolute_difference_in_changes_between_members_as_percent_of_their_mean_size": 8.7}, "B2GP-PLYP-D3(BJ) against ωB97M-V": {"on_each_member's_sign": {"agree": 4, "disagree": 0}, "on_each_pair's_order": {"agree": 6, "disagree": 0}, "mean_difference": 0.005, "mean_absolute_difference_as_percent_of_the_mean_size": 0.9, "mean_absolute_difference_in_changes_between_members_as_percent_of_their_mean_size": 3.7}, "CCSD(T) against ωB97M-V": {"on_each_member's_sign": {"agree": 4, "disagree": 0}, "on_each_pair's_order": {"agree": 6, "disagree": 0}, "mean_difference": 0.0525, "mean_absolute_difference_as_percent_of_the_mean_size": 1.1, "mean_absolute_difference_in_changes_between_members_as_percent_of_their_mean_size": 3.6}}}, {"quantity": "the adiabatic electron affinity, in eV", "methods_and_checks": ["Single points in PySCF, in a triple-zeta basis with diffuse functions (quadruple zeta for CCSD(T)), on ωB97X-D3(BJ) structures, with a shared spin–orbit shift and, unless the value is vertical, zero-point energy. A member may never have been made. Each ion has the lowest form that any start reached. Other isomers weren't searched for, and may lie lower. The check that follows covers only the members that are marked as within it. On 36 measured adiabatic electron affinities of transition metals' compounds (mostly oxides and carbonyls, with only two halides), ωB97M-V is off by a mean of 0.20 eV (9.8%), which passes the limit of 12% that was set beforehand, as do its trends."], "members": [{"member": "Ti(OH)", "note": "The doublet of Ti(OH) lies too close to its quartet to be sure of its spin.", "ωB97M-V": 0.8, "PBE0-D3(BJ)": 0.64, "r²SCAN-D4": 0.58, "B2GP-PLYP-D3(BJ)": 0.74, "CCSD(T)": 0.92}, {"member": "TiF(OH)", "note": "In the reference determinant of B2GP-PLYP-D3(BJ), TiF(OH)⁻ is a mixture of spins (⟨S²⟩ is 1.01, against 0.75 for a pure doublet), which makes B2GP-PLYP-D3(BJ) less sure.", "ωB97M-V": 0.77, "PBE0-D3(BJ)": 0.56, "r²SCAN-D4": 0.53, "B2GP-PLYP-D3(BJ)": 0.63, "CCSD(T)": 0.79}, {"member": "TiF2(OH)", "note": "In the reference determinant of CCSD(T), TiF2(OH)⁻ is a mixture of spins (⟨S²⟩ is 0.56, against 0.00 for a pure singlet), which makes CCSD(T) less sure.", "ωB97M-V": 0.7, "PBE0-D3(BJ)": 0.56, "r²SCAN-D4": 0.58, "B2GP-PLYP-D3(BJ)": 0.58, "CCSD(T)": 0.65}, {"member": "TiF3(OH)", "ωB97M-V": 1.37, "PBE0-D3(BJ)": 1.18, "r²SCAN-D4": 0.8, "B2GP-PLYP-D3(BJ)": 1.22, "CCSD(T)": 1.25}], "agreement": {"margin": 0.05, "all methods": {"on_each_member's_sign": {"agree": 4, "disagree": 0}, "on_each_pair's_order": {"agree": 3, "disagree": 0, "too_close_to_tell": 3}}, "PBE0-D3(BJ) against ωB97M-V": {"on_each_member's_sign": {"agree": 4, "disagree": 0}, "on_each_pair's_order": {"agree": 4, "disagree": 0, "too_close_to_tell": 2}, "mean_difference": -0.175, "mean_absolute_difference_as_percent_of_the_mean_size": 19.2, "mean_absolute_difference_in_changes_between_members_as_percent_of_their_mean_size": 11.8}, "r²SCAN-D4 against ωB97M-V": {"on_each_member's_sign": {"agree": 4, "disagree": 0}, "on_each_pair's_order": {"agree": 3, "disagree": 0, "too_close_to_tell": 3}, "mean_difference": -0.288, "mean_absolute_difference_as_percent_of_the_mean_size": 31.6, "mean_absolute_difference_in_changes_between_members_as_percent_of_their_mean_size": 67.2}, "B2GP-PLYP-D3(BJ) against ωB97M-V": {"on_each_member's_sign": {"agree": 4, "disagree": 0}, "on_each_pair's_order": {"agree": 4, "disagree": 0, "too_close_to_tell": 2}, "mean_difference": -0.118, "mean_absolute_difference_as_percent_of_the_mean_size": 12.9, "mean_absolute_difference_in_changes_between_members_as_percent_of_their_mean_size": 14.2}, "CCSD(T) against ωB97M-V": {"on_each_member's_sign": {"agree": 4, "disagree": 0}, "on_each_pair's_order": {"agree": 5, "disagree": 0, "too_close_to_tell": 1}, "mean_difference": -0.0075, "mean_absolute_difference_as_percent_of_the_mean_size": 8.5, "mean_absolute_difference_in_changes_between_members_as_percent_of_their_mean_size": 38.7}}}, {"quantity": "the peak of the total cross section for ionisation by electrons, in Å²", "methods_and_checks": ["The binary-encounter-Bethe (BEB) model, on PySCF's Hartree–Fock orbitals with its threshold moved to DFT's ionisation energy, or on G₀W₀'s levels from ωB97X-D3(BJ). Both have core potentials beyond Ne. On 1 measured peak cross section of a transition metal's compound, BEB on Hartree–Fock's levels is off by 0.30 Å² (2.0%), but that is too few to judge."], "members": [{"member": "Ti(OH)", "note": "The doublet of Ti(OH) lies too close to its quartet to be sure of its spin.", "BEB on Hartree–Fock's levels": 6.28, "BEB on G₀W₀'s levels": 7.4}, {"member": "TiF(OH)", "BEB on Hartree–Fock's levels": 6.23, "BEB on G₀W₀'s levels": 7.44}, {"member": "TiF2(OH)", "BEB on Hartree–Fock's levels": 6.63, "BEB on G₀W₀'s levels": 7.91}, {"member": "TiF3(OH)", "BEB on Hartree–Fock's levels": 7.1, "BEB on G₀W₀'s levels": 8.62}], "agreement": {"BEB on G₀W₀'s levels against BEB on Hartree–Fock's levels": {"on_each_member's_sign": {"agree": 4, "disagree": 0}, "on_each_pair's_order": {"agree": 5, "disagree": 1}, "mean_difference": 1.28, "mean_absolute_difference_as_percent_of_the_mean_size": 19.6, "mean_absolute_difference_in_changes_between_members_as_percent_of_their_mean_size": 42.9}}}, {"quantity": "the mean static electronic polarisability, in Å³", "methods_and_checks": ["ωB97M-V without its VV10 term, in PySCF, with all electrons in x2c-TZVPPall and diffuse functions. The polarisability is the electronic part alone, from the dipole in small static fields. The check that follows covers only the members that are marked as within it. On 16 measured polarisabilities (of hydrides, halides, three metallocenes and OsO4), ωB97M-V is off by a mean of 0.31 Å³ (3.6%), which passes the limit of 6% that was set beforehand, as do its trends."], "members": [{"member": "Ti(OH)", "note": "The doublet of Ti(OH) lies too close to its quartet to be sure of its spin.", "ωB97M-V": 14.9}, {"member": "TiF(OH)", "ωB97M-V": 8.52}, {"member": "TiF2(OH)", "ωB97M-V": 5.5}, {"member": "TiF3(OH)", "ωB97M-V": 5.64}]}]}